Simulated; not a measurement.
{"property": "binding of a point defect to a dislocation", "host": "Si", "host_structure": "diamond-cubic", "dislocation": "90° Shockley partial", "burgers_vector": "1/6⟨112⟩, 2.22 Å long", "line": "⟨110⟩", "glide_plane": "{111}", "form": "glide set, with the single-period reconstruction, which in r²SCAN lies 0.06 eV/Å above the lowest form found", "defect": "interstitial F", "series": ["Interstitials at the 90° Shockley partial (single period) in Si, by defect", "Interstitial F at the dislocations of Si, by dislocation", "Interstitial F at the 90° Shockley partial (single period) in diamond-cubic elements, by host"], "definition": "The defect's energy in the perfect crystal less that at its best place found at the core, each over the same cell without it, so that a positive value means attraction. The defect is defined by the atoms added and removed, and may take any shape. The main value has the Fermi level at the middle of each method's own gap, and on each side the charge that HSE06 makes stable there, among those found. The cores' own bands keep their filling.", "cell": "A periodic cell of 576 atoms, 15.4 Å long along the line, has two straight dislocations of opposite sign, joined by a ribbon of intrinsic stacking fault. Each lies 19 Å from the nearest other, and the cell was strained to cancel its mean stress, except along the line. One dislocation takes the defect.", "method": "Plane-wave PAW DFT in our DFT code, at 0 K, with no vibrations or spin–orbit coupling. Every run has a cutoff of 330 eV (the middle of its fade, and below the program's default for many elements) and Gaussian smearing of 0.01 eV. r²SCAN relaxed the structures, at its own lattice. The values in HSE06 and a dielectric-dependent r²SCAN hybrid (8.5% exact exchange, which is 1/ε∞ in r²SCAN) are single points on those. Each supercell's energy follows our DFT code's search for lower electronic states, magnetic ones included. The reference is a perfect supercell of 576 atoms with the same length along the line. Forces are under 0.02 eV/Å, at the k-point (¼, ¼, ¼). Charged cells have Kumagai and Oba's correction, with r²SCAN's static permittivity (a mean of 11.7), and the two cells are aligned by the potential at the atoms farthest from the cores. A charge counts only where our own test finds its carriers bound to the defect, and not spread through the cell or along a core. A carrier that only a hybrid's own relaxation would trap is missed.", "search": "At the core the learned potential PET-MAD made 96 relaxations, from unlike hollows and other places and from random leaps. At each charge of the main search another learned potential relaxed 76 starts. DFT relaxed 17 structures: the lowest of those, and at other charges its own lowest. The perfect crystal was searched likewise, with 7 in DFT.", "known_errors": "This kind of calculation missed its small check against measurements. In Si, r²SCAN binds neutral O 44% and neutral B 90% more strongly than measured, and neutral Au 53% more weakly, though measurements average over sites. A weaker check of sites, mostly against images of nitride alloys, passed with 9 of 10: in eight cases in GaN, AlN and diamond (four from one experiment) r²SCAN puts the solute on the observed side of the core, as its size alone would, and in GaN it picks the dislocation that gathers more Al, but not the one that gathers more Mg. Binding energies in other hosts, and the charge levels, are unchecked. In 15 repeats, a cell with 1.8 times the atoms changed r²SCAN's binding by 0.025 eV (3%) on average, and by up to 0.08 eV (20%) for a charged dopant in GaAs. In 5, a longer line changed it by 0.016 eV (1%) on average. In 29 random cases, two searches from different seeds, one twice as wide and neither with exchanges of atoms, gave main values within 0.05 eV in 25. For a vacancy and an interstitial in SiC they differed by 0.6 and 0.7 eV (19 and 66%). In 6 cases the energy at some charge differed by over 0.1 eV, so the other charges and the levels are less sure. On 67 bindings in 14 semiconductors, r²SCAN in VASP differed by 0.024 eV (2%) on average, and at most by 0.18 eV (43%), for Cu in InP. That leaves out five in which VASP ended in another spin state, and those in which it gave no value. In 58 tests of r²SCAN, PBEsol and RPBE on small cells, these settings gave forces within 0.5% of those at 600 eV with the default cores.", "doubts": ["Some of these results are doubtful; see the notes after them."], "charge": {"at_the_core": 1, "in_the_perfect_crystal": 1}, "binding_energy_eV": {"r²SCAN": 0.83, "HSE06": 0.8, "dielectric-dependent r²SCAN hybrid": 0.83}, "second_code": {"about": "r²SCAN single points on the same structures and k-points, in VASP at 520 eV with its own PAW files and from the same starting moments, with the charge +1 on both sides.", "binding_eV": {"VASP": 0.84, "our DFT code": 0.83}}, "by_charge": {"+3": {"r²SCAN at the core": "leaves holes in a band", "r²SCAN in the perfect crystal": "not calculated"}, "+1": {"r²SCAN at the core": "2 Si at 1.79–1.83 Å, 0.0 μB", "r²SCAN in the perfect crystal": "2 Si at 1.75 Å, 0.0 μB", "binding_eV": {"r²SCAN": 0.83, "HSE06": 0.8}}, "0": {"r²SCAN at the core": "1 Si at 1.63 Å, 1.0 μB", "r²SCAN in the perfect crystal": "leaves electrons in a band"}, "−1": {"r²SCAN at the core": "1 Si at 1.63 Å, 0.0 μB", "r²SCAN in the perfect crystal": "10 Si at 2.33–2.77 Å, 0.0 μB", "binding_eV": {"r²SCAN": 1.01, "HSE06": 0.96}}, "−3": {"r²SCAN at the core": "not calculated", "r²SCAN in the perfect crystal": "leaves electrons in a band"}}, "charge_levels": {"about": "Transitions between the charges that count, in eV above the perfect crystal's valence edge, so with no shallow, hydrogen-like ones. HSE06 has only the charges that r²SCAN makes stable in or near its gap, at the core or in the crystal. The core's are given only within the window in which the clean core stays neutral, as judged by the clean array's bands and by opening a bond to trap two carriers.", "r²SCAN": {"crystal's_gap": 0.77, "in_the_perfect_crystal": {"+1/−1": 0.56}, "window": [0.08, 0.59], "binding_eV_with_the_Fermi_level_at_the_window's_ends": [0.83, 1.01]}, "HSE06": {"crystal's_gap": 1.15, "in_the_perfect_crystal": {"+1/−1": 0.83}, "window": [0.1, 0.98], "binding_eV_with_the_Fermi_level_at_the_window's_ends": [0.8, 0.96]}}, "by_place": {"about": "r²SCAN's binding at each unlike place that it relaxed, with the charge −1 there and in the perfect crystal. It leaves out 4 where the defect didn't hold that charge or the other dislocation changed, which may be lower.", "columns": ["x from the core's middle (Å)", "y", "the clean site's volume (% over the crystal's)", "nearest atoms", "binding (eV)"], "rows": [[3.3, -0.1, -0.1, "1 Si at 1.63 Å", 1.01], [-3.1, -0.1, 0.1, "1 Si at 1.63 Å", 1.0]]}, "structures_in_r²SCAN": {"about": "Of the main states. Atoms are given in Å from the guest, with z along the line, and at the core y normal to {111}. The crystal's nearest neighbours are 2.36 Å apart. An interstitial's clean site is the six nearest atoms of the clean cell. A Löwdin charge depends on its basis, and suits only a comparison of the two places.", "clean_core": {"period_ang": 3.85, "in_7.70_ang_of_line": {"rings_of_3_4_5_or_7_atoms": {"5": 2, "7": 6}, "atoms_without_their_four_usual_neighbours": {}}, "shortest_and_longest_bonds_ang": {"Si–Si": [2.31, 2.45]}, "least_and_greatest_bond_angle_deg": [97, 134]}, "at_the_core": {"ang_from_the_core's_middle": 1.2, "side": "level with its middle", "clean_site's_Voronoi_volume_percent_over_the_crystal's": 1.1, "electron's_potential_energy_at_the_clean_site_over_the_far_atoms'_eV": -0.13, "nearest_atoms": "2 Si at 1.79–1.83 Å", "host_atoms_that_moved_over_0.3_bonds": 0, "Lowdin_charge_e": -0.41, "moment_added_to_the_cell_muB": 0.0, "charge_correction_eV": 0.07, "atoms": ["F 0.00 0.00 0.00", "Si 0.31 -1.13 -1.35", "Si -1.06 0.18 1.48", "Si -0.57 2.48 1.50", "Si -0.90 0.02 -2.92", "Si 0.17 -0.96 3.01", "Si 2.41 -0.92 2.01", "Si -0.25 -3.24 -0.55", "Si 2.58 -0.98 -1.94", "Si 3.40 0.00 0.00", "Si -0.51 2.34 -2.44", "Si -3.24 -0.71 1.28", "Si -1.65 3.17 -0.51", "Si 3.02 2.35 -0.31", "Si 1.81 3.08 1.59", "Si -3.17 -0.71 -2.62", "Si 1.82 3.07 -2.28"]}, "in_the_perfect_crystal": {"nearest_atoms": "2 Si at 1.75 Å", "host_atoms_that_moved_over_0.3_bonds": 0, "Lowdin_charge_e": -0.41, "moment_added_to_the_cell_muB": 0.0, "charge_correction_eV": 0.07, "atoms": ["F 0.00 0.00 0.00", "Si -0.03 1.75 0.01", "Si -0.03 -1.75 0.01", "Si 2.27 2.10 0.01", "Si 1.12 -2.10 -1.98", "Si 1.12 -2.09 2.00", "Si -1.18 2.09 -1.98", "Si -1.18 2.09 2.00", "Si -2.33 -2.09 0.01", "Si 3.30 -1.19 -1.90", "Si 3.29 1.19 -1.92", "Si 3.30 -1.19 1.92", "Si 3.29 1.19 1.94", "Si -0.02 1.18 -3.83", "Si -0.04 -1.19 -3.83", "Si -0.02 1.18 3.85", "Si -0.04 -1.19 3.85", "Si -3.35 -1.18 -1.92", "Si -3.36 1.19 -1.90", "Si -3.35 -1.18 1.94", "Si -3.36 1.19 1.92"]}}, "notes_on_the_results": {"doubts": ["With the guest taken out again, the dislocation relaxed up to 0.42 eV below the clean cell in r²SCAN. In every method such a fall is taken off the binding of each state whose core has changed in that way, which the main one's hasn't. A state that is only about halfway there is unsure by the whole fall, and a level includes any difference between its two charges' falls."]}, "run_times": ["r²SCAN relaxation of the host alone in the dipole's cell, with a search for lower electronic states, in our DFT code (576 atoms): 340 s on 32 vCPUs (AMD EPYC).", "a search of a defect's sites and shapes, with the learned potential PET-MAD, 2 runs (576 atoms): 286 to 474 s each on 16 vCPUs (AMD EPYC).", "r²SCAN relaxation of the defect in the dipole's cell, with a search for lower electronic states, in our DFT code, 17 runs (577 atoms): 27 to 67 s each on one H100.", "relaxations with a learned potential, and not DFT, 10 runs (577 atoms): 4 to 21 s each on one shared H100.", "r²SCAN relaxation of the host after the guest has left, in the dipole's cell, with a search for lower electronic states, in our DFT code, 5 runs (576 atoms): 27 to 33 s each on one H100.", "HSE06 single point of the defect in the dipole's cell, with a search for lower electronic states, in our DFT code, 2 runs (577 atoms): 48 to 50 s each on one H100.", "HSE06 single point of the host alone in the dipole's cell, with a search for lower electronic states, in our DFT code (576 atoms): 47 s on one H200.", "HSE06 single point of the host after the guest has left, in the dipole's cell, with a search for lower electronic states, in our DFT code (576 atoms): 49 s on one H100.", "r²SCAN relaxation of carriers that the clean core traps, in the dipole's cell, with a search for lower electronic states, in our DFT code, 2 runs (576 atoms): 328 to 1,663 s each on 32 vCPUs (AMD EPYC).", "dielectric-dependent r²SCAN hybrid single point of the defect in the dipole's cell, with a search for lower electronic states, in our DFT code (577 atoms): 63 s on one H100.", "dielectric-dependent r²SCAN hybrid single point of the host alone in the dipole's cell, with a search for lower electronic states, in our DFT code (576 atoms): 59 s on one H200.", "r²SCAN relaxation of the host alone in the perfect supercell, with a search for lower electronic states, in our DFT code (576 atoms): 321 s on 32 vCPUs (AMD EPYC).", "r²SCAN relaxation of the defect in the perfect supercell, with a search for lower electronic states, in our DFT code, 7 runs (577 atoms): 452 to 1,086 s each on 32 vCPUs (AMD EPYC, Intel Xeon).", "HSE06 single point of the defect in the perfect supercell, with a search for lower electronic states, in our DFT code, 2 runs (577 atoms): 45 to 47 s each on one H200.", "HSE06 single point of the host alone in the perfect supercell, with a search for lower electronic states, in our DFT code (576 atoms): 47 s on one H100.", "dielectric-dependent r²SCAN hybrid single point of the defect in the perfect supercell, with a search for lower electronic states, in our DFT code (577 atoms): 61 s on one H100.", "dielectric-dependent r²SCAN hybrid single point of the host alone in the perfect supercell, with a search for lower electronic states, in our DFT code (576 atoms): 56 s on one H200."]}